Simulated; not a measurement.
{"formula": "CsKFeBr4", "space_group": "P-1", "property": "effective masses", "method": {"name": "r²SCAN+U+rVV10 without spin–orbit coupling or phonons, as the bare bands' conductivity masses, averaged over each edge's carriers at 300 K", "program": "The DFT code and BoltzTraP2 26.3.1"}, "notes": ["A carrier's mass is the harmonic mean over directions.", "The distance to the next band is the least at one k-point, among the states within 0.1 eV of the edge.", "The moments are held in their order, which a real crystal may have lost at 300 K. Another order, even of nearly the same energy, can halve or double a heavy mass.", "Values are capped at 50 mₑ. A heavier mass is only rough, and the interpolation's noise can make it far too light.", "These masses can depend strongly on the U, and with the same U two codes differed by a quarter in one of our tests. Real carriers in such a crystal may hop as small polarons, which are left out.", "The remaining notes are on the crystal's structure and ground state.", "In our tests on five chlorides and bromides, the gap in r²SCAN with a U was up to 1.5 eV too narrow.", "r²SCAN+U+rVV10 can choose the wrong magnetic order, or give one to a crystal that really has none.", "With a U, an order of the d orbitals can distort a crystal far more than it really does."], "caution": "Some of these results are doubtful; see the notes after them.", "values": {"electron_mass_mₑ": "over 50", "electron_masses_by_direction_mₑ": {"at 16° from [1−10]": "over 50", "at 27° from the normal to the bc plane": "over 50", "at 14° from [011]": "over 50"}, "electron_density_of_states_mass_mₑ": 23, "effective_density_of_conduction_states_at_300_K_per_cm3": 2.8e+21, "distance_to_the_next_conduction_band_of_its_spin_eV": 0.0, "hole_mass_mₑ": 32, "hole_masses_by_direction_mₑ": {"along b": 17, "at 7° from a": 36, "at 7° from the normal to the ab plane": "over 50"}, "hole_density_of_states_mass_mₑ": 12, "effective_density_of_valence_states_at_300_K_per_cm3": 1.1e+21, "distance_to_the_next_valence_band_of_its_spin_eV": 0.0}, "structure": {"cell": {"a": 6.661, "b": 7.582, "c": 9.876, "alpha": 89.33, "beta": 75.15, "gamma": 87.82}, "sites": [["Cs", "2i", 0.2237, 0.2511, 0.0883], ["K", "2i", 0.3396, 0.7714, 0.4661], ["Fe", "2i", 0.1106, 0.2507, 0.7086], ["Br", "2i", 0.17, 0.2328, 0.4526], ["Br", "2i", 0.2427, 0.7469, 0.1452], ["Br", "2i", 0.293, 0.9859, 0.77], ["Br", "2i", 0.2953, 0.5095, 0.748]], "relaxed_in": "r²SCAN+U+rVV10 (U = 2.5 eV on Fe)", "starting_structure": "a calculated one from the Alexandria database"}, "ground_state": {"method": "r²SCAN+U+rVV10", "program": "dft", "energy_above_hull_meV_per_atom": 34, "magnetic_order": "antiferromagnetic"}, "notes_on_the_results": {"notes": ["Electrons: 330 mₑ at 16° from [1−10], 670 at 27° from the normal to the bc plane and 1600 at 14° from [011], with a harmonic mean of 590. Their density-of-states mass, with all bands and valleys, is 23.0 mₑ. At the edge's own wavevector, the next band of its spin lies 0.01 eV higher. Among the states within 0.1 eV of the edge, that vertical distance falls to zero.", "Holes: 17.1 mₑ along b, 36.0 at 7° from a and 120 at 7° from the normal to the ab plane, with a harmonic mean of 31.7. Their density-of-states mass, with all bands and valleys, is 12.2 mₑ. At the edge's own wavevector, the next band of its spin lies 0.06 eV lower. Among the states within 0.1 eV of the edge, that vertical distance falls to zero.", "The magnetic cell is twice as large as the crystal's primitive cell. That folds the bands, so the next band can be the same one, brought from another wavevector.", "The remaining notes are on the crystal's structure and ground state.", "The crystal's relaxation began in space group P2_1/m with 14 atoms in the primitive cell, and didn't keep that symmetry."], "on_the_method": {"known_error": "We have no test on magnets or on bands as narrow as its electrons' and holes', whose masses depend strongly on the functional and the U, and whose real carriers often hop as small polarons."}}, "run_times": {"this_property": ["r²SCAN+U+rVV10 single point with band energies, 4 runs (28 atoms, 48 k-points, spin-polarised): from 98 s (bands at 36 k-points) to 6.7 min (bands at 320 k-points) on 16 vCPUs (Intel Xeon), summing to 18 min.", "BoltzTraP2, band interpolation and Boltzmann transport (28 atoms, 16 bands, 109 irreducible k-points): 5 s on 4 vCPUs (AMD EPYC).", "Together these used 4.9 vCPU-hours."]}}